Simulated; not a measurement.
{"formula": "C12H12AgNO3S", "space_group": "P2_1", "property": "spin–orbit splittings at the band edges", "method": {"name": "r²SCAN with spin–orbit coupling", "program": "dft", "known_error": "In our tests on 11 semiconductors with no atom heavier than tellurium, r²SCAN's split-off energies were typically 5% under the measured ones (in Carrier and Wei, arXiv:cond-mat/0403409), while its gaps are usually too narrow, and its spin splittings have had only one test against measurement (Sakano et al., arXiv:1205.3005)."}, "notes": ["The bands, and so the gap, were made self-consistent with spin–orbit coupling, with no atom moved.", "Coordinates of k are in the reciprocal axes of the conventional cell.", "The remaining notes are on the crystal's structure and ground state.", "r²SCAN+rVV10 puts Cu's and Ag's filled d levels too high, so such a compound's gap is typically 0.6 to 1.1 eV too narrow, and can close."], "structure": {"cell": {"a": 8.856, "b": 5.466, "c": 12.088, "beta": 94.31}, "sites": [["Ag", "2a", 0.1972, -0.0165, 0.0465], ["C", "2a", 0.016, 0.7101, 0.6437], ["C", "2a", 0.0242, 0.9285, 0.7027], ["C", "2a", 0.116, 0.6695, 0.5623], ["C", "2a", 0.1323, 0.1037, 0.6815], ["C", "2a", 0.2259, 0.8419, 0.5401], ["C", "2a", 0.2326, 0.0589, 0.6013], ["C", "2a", 0.2564, 0.4408, 0.9108], ["C", "2a", 0.3333, 0.7991, 0.4518], ["C", "2a", 0.3194, 0.6047, 0.8398], ["C", "2a", 0.4516, 0.1676, 0.895], ["C", "2a", 0.4537, 0.5444, 0.7943], ["C", "2a", 0.479, 0.8206, 0.1776], ["O", "2a", 0.0188, 0.3447, 0.0915], ["O", "2a", 0.0989, 0.7395, 0.1719], ["O", "2a", 0.2413, 0.3646, 0.2217], ["N", "2a", 0.3212, 0.2252, 0.9386], ["H", "2a", 0.0671, 0.0731, 0.3383], ["H", "2a", 0.1078, 0.501, 0.5151], ["H", "2a", 0.1366, 0.2739, 0.7272], ["H", "2a", 0.1496, 0.4797, 0.9454], ["H", "2a", 0.3115, 0.6255, 0.409], ["H", "2a", 0.2614, 0.7751, 0.8201], ["H", "2a", 0.3164, 0.1969, 0.585], ["H", "2a", 0.3237, 0.9453, 0.3898], ["H", "2a", 0.3764, 0.7601, 0.2124], ["H", "2a", 0.4506, 0.7998, 0.4875], ["H", "2a", 0.4936, 0.1698, 0.2606], ["H", "2a", 0.5014, -0.0078, 0.9184], ["S", "2a", 0.0946, 0.4721, 0.1878]], "relaxed_in": "r²SCAN+rVV10", "starting_structure": "a measured one from the Crystallography Open Database"}, "values": {"r²SCAN_gap_without_the_coupling_eV": 2.69, "r²SCAN_gap_with_the_coupling_eV": 2.66, "valence_top_at": "near k = (0.08, 0, 0.46)", "conduction_bottom_at": "zone-boundary point k = (0.5, 0, −0.5)", "valence_spin_splitting_meV": 5, "valence_spin_splitting_coefficient_α_eV_Å": "under 0.05", "conduction_spin_splitting_meV": 0, "conduction_spin_splitting_coefficient_α_eV_Å": "under 0.05"}, "ground_state": {"method": "r²SCAN+rVV10", "program": "dft", "energy_above_hull_meV_per_atom": 219, "magnetic_order": "none"}, "notes_on_the_results": {"notes": ["Without the coupling, neither edge is a threefold level that lies clear of the other bands, so no split-off energy is given.", "Spins at the valence edge: the band's two branches lie 4.9 meV apart. The edge lies 0.062 Å⁻¹ from the zone-boundary point k = (0, 0, 0.5), where time reversal makes them meet, and 1.4 meV higher than the band there. Near that point they have no splitting that is linear in k, or one with a coefficient under 0.05 eV Å. The fit gives about 0.043, which is too small to be resolved here.", "Spins at the conduction edge: the band's two branches lie within 1 meV of each other. Near the zone-boundary point k = (0.5, 0, −0.5) they have no splitting that is linear in k, or one with a coefficient under 0.05 eV Å. The fit gives about 0.006, which is too small to be resolved here.", "The remaining notes are on the crystal's structure and ground state.", "Its volume ends 7% smaller than in the measured structure from which it began. The calculation leaves out thermal and zero-point expansion."]}, "run_times": {"this_property": ["r²SCAN single point, 2 runs (60 atoms): 11 s (18 k-points) and 29 s (72 k-points) on 16 vCPUs (AMD EPYC).", "r²SCAN single point with band energies, 2 runs (60 atoms, 18 k-points): 28 s (bands at 33 k-points) and 37 s (bands at 56 k-points) on 16 vCPUs (AMD EPYC).", "r²SCAN+SOC single point with band energies (60 atoms, 18 k-points, with a search for the band edges over many further k-points): 2.9 min on 16 vCPUs (AMD EPYC).", "Together these used 75 vCPU-minutes."]}}